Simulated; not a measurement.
{"formula": "Rb3GaF6", "space_group": "P-1", "property": "band gap", "method": {"name": "HSE06, without phonons or spin–orbit coupling, but for the values that name the coupling", "program": "dft"}, "notes": ["Coordinates of k are in the reciprocal axes of the conventional cell."], "values": {"band_gap_eV": 8.17, "gap_type": "indirect", "valence_top_at": "zone-boundary point k = (0, 0, 0.5)", "conduction_bottom_at": "Γ", "least_direct_gap_eV": 8.31, "least_direct_gap_at": "Γ", "band_gap_with_spin_orbit_eV": 8.17}, "structure": {"cell": {"a": 6.233, "b": 6.241, "c": 6.442, "alpha": 61.43, "beta": 89.93, "gamma": 59.91}, "sites": [["Rb", "1a", 0, 0, 0], ["Rb", "2i", 0.2446, 0.5047, 0.7362], ["Ga", "1f", 0.5, 0, 0.5], ["F", "2i", 0.235, 0.0141, 0.6504], ["F", "2i", 0.3258, 0.4169, 0.3401], ["F", "2i", 0.3086, 0.0663, 0.2209]], "relaxed_in": "r²SCAN", "starting_structure": "a calculated one from the Alexandria database"}, "ground_state": {"method": "r²SCAN", "program": "dft", "energy_above_hull_meV_per_atom": 8, "band_gap_eV": 6.83, "magnetic_order": "none"}, "notes_on_the_results": {"notes": ["Spin–orbit coupling doesn't change the gap in r²SCAN on this structure, and so is taken not to change HSE06's.", "The remaining notes are on the crystal's structure and ground state.", "The crystal lies 8 meV per atom above another structure of this formula, one built by analogy with a form of Rb₂KGaF₆, in space group I4/m."], "on_the_method": {"known_error": "In our tests on 19 halides to which it gave over 6 eV, HSE06 was 2 eV narrower than the measured gap on average."}}, "run_times": {"this_property": ["HSE06 single point with band energies (10 atoms, 3×3×3 k-mesh, bands at 8 k-points): 14 s on 16 vCPUs (Intel Xeon).", "r²SCAN+SOC single point with band energies (10 atoms, 60 k-points, with a search for the band edges over many further k-points): 12 s on 16 vCPUs (AMD EPYC).", "Together these used 6.9 vCPU-minutes.", "Of these, the runs added for a study of the band edges with spin–orbit coupling (methods run: r²SCAN+SOC) used 3.2 vCPU-minutes.", "A calculation may also rest on runs that weren't added for it."]}}